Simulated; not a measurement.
{"formula": "Ac2FeRhO6", "space_group": "P2_1/c", "property": "refractive index and optical absorption", "method": {"name": "r²SCAN+U by independent particles, moved to HSE06's gap, without excitons, local fields, phonons or spin–orbit coupling", "program": "dft", "known_error": "We have no test on magnets, and in our tests on 54 other crystals with direct gaps over 1.2 eV, it missed the refractive index measured below the gap by 3% on average."}, "notes": ["In a magnet one shift for all transitions is crude, and those within an ion's own shell, which colour many such crystals, are missing.", "The onsets share the error of HSE06's gap. In our tests on 44 magnetic insulators of 3d metals, HSE06 missed the measured gap, mostly an edge of absorption, by 0.7 eV on average, and was usually too wide.", "The remaining notes are on the crystal's structure and ground state.", "In our tests on oxides, the gap in r²SCAN with a U missed measured ones by 0.5 eV on average, and was about as often too wide as too narrow.", "r²SCAN+U can choose the wrong magnetic order, or give one to a crystal that really has none."], "structure": {"cell": {"a": 5.704, "b": 5.633, "c": 9.811, "beta": 125.5}, "sites": [["Fe", "2a", 0, 0, 0], ["Rh", "2d", 0.5, 0, 0.5], ["Ac", "4e", 0.247, 0.0174, 0.7504], ["O", "4e", 0.1938, 0.2311, 0.4673], ["O", "4e", 0.2346, 0.7272, 0.4673], ["O", "4e", 0.3078, 0.0047, 0.2472]], "relaxed_in": "r²SCAN+U (U = 2.5 eV on Fe)", "starting_structure": "a calculated one from the Alexandria database"}, "values": {"refractive_index_at_long_wavelengths": 2.38, "electronic_permittivity": 5.69, "refractive_index_at_589_nm": 2.53, "refractive_index_at_589_nm_by_polarisation": {"along b": 2.52, "at 15° from c": 2.53, "at 21° from a": 2.55}, "birefringence_at_long_wavelengths": 0.024, "birefringence_at_589_nm": 0.031, "abbe_number": 9.8, "onset_of_direct_absorption_at_1_per_μm_eV": 2.97, "onset_above_band_gap_eV": 0.17, "onset_of_direct_absorption_at_10_per_μm_eV": 3.12, "direct_absorption_at_589_nm_per_μm": 0, "efficiency_of_an_ideal_solar_cell_0.5_μm_thick_by_direct_absorption_percent": 4.8}, "ground_state": {"method": "r²SCAN+U", "program": "dft", "energy_above_hull_meV_per_atom": 0, "magnetic_order": "antiferromagnetic"}, "notes_on_the_results": {"notes": ["Every transition is moved up by 1.34 eV, which makes the least direct gap 2.88 eV, as in HSE06. The band gap in HSE06 is 2.80 eV, and without phonons nothing is absorbed between the two.", "The transition across r²SCAN+U's least direct gap is forbidden or nearly so: its Kane energy 2|p|²/m is under 0.01 eV. The first transition at that point whose mean Kane energy is 1 eV or more lies 2.54 eV higher.", "The polarisations' onsets lie close together: their spread, from where one reaches 1 per μm to where all do, is 0.01 eV.", "Up to 10 eV, the mean ε₂, smoothed by 0.1 eV, has peaks of 5.5 at 3.5 eV, 5.5 at 5.0 eV and 6.1 at 5.7 eV.", "Sunlight (AM1.5G) offers 3.1 mA/cm² above the band gap of 2.80 eV, of which a film 500 nm thick on a mirror, with no reflection at its front, absorbs 2.1 by direct transitions. With only the radiative loss of a perfect absorber with that gap, a film's efficiency would be 4.8%."]}, "run_times": {"this_property": ["HSE06 single point with band energies (40 atoms, 12 k-points, bands at 3 k-points, spin-polarised): 1.7 min on 32 vCPUs (Intel Xeon).", "r²SCAN+U single point with independent-particle optics, 2 runs (40 atoms, 80 k-points, spin-polarised): 4.4 min (1 k-point for the optics, 192 empty bands) and 65 min (249 empty bands, k·p interpolation between the k-points) on 16 vCPUs.", "Together these used 19 vCPU-hours."]}}